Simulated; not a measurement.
{"property": "core-level binding energies and their shifts (XPS)", "surface": "α-cristobalite SiO₂(101) with 4.9 single silanols per nm²", "species": "What this step leaves on the surface.", "step": "Ligand's removal by a hydrogen atom, on α-cristobalite SiO₂(101) with 4.9 single silanols per nm²: first Hf(NEt₂)₄ binds at O–H and loses NEt₂ as HNEt₂; and in this step an H atom takes the grafted group's NEt₂, as HNEt₂", "equation": "O–Hf(NEt₂)₃* + H → O–Hf(NEt₂)₂* + HNEt₂", "notation": "A star marks what is bound to the surface. The atoms before a grafted atom count the surface's hydrogens that its ligands have taken, and it may be bonded to more. NEt₂ is diethylamido.", "molecules": ["Hf(NEt₂)₄, tetrakis(diethylamido)hafnium", "H, hydrogen atom", "HNEt₂, diethylamine"], "structure_from": "r²SCAN+rVV10 in our DFT code relaxed it, after a search with a learned potential. Nothing here shows that the step occurs, and the product may have lower forms.", "series": ["Core levels after a step on α-cristobalite SiO₂(101) with 4.9 single silanols per nm²: first M(NEt₂)₄ binds at O–H and loses NEt₂ as HNEt₂; and in this step an H atom takes the grafted group's NEt₂, as HNEt₂, changing the central atom M", "Core levels after a step on α-cristobalite SiO₂(101) with 4.9 single silanols per nm²: first HfL₄ binds at O–H and loses L as HL; and in this step an H atom takes the grafted group's L, as HL, changing the ligand L"], "slab": "The slab was cut from the bulk crystal, with two sheets of tetrahedra. Its lowest layers are held at the bulk's places, and their cut bonds are capped with H. Its top was annealed with the learned potential PET-MAD-S 1.6, and r²SCAN+rVV10 then chose among several forms. Here its cell has 64 O, 32 Si, 35 H, Hf, 8 C and 2 N in all, on 1.63 nm², which makes 0.61 of the added species per nm².", "definition": "A binding energy is the energy that takes one electron out of that atom's core shell, with the other electrons relaxed and the nuclei held, as in the main line of an X-ray photoelectron spectrum (XPS). It counts from the clean face's vacuum level, with the substrate's own lines held where they are on the clean face, as spectra are aligned in practice. A measured spectrum counts from the sample's Fermi level, and so lies several eV lower, so it's the distances between the lines here, the substrate's included, that compare with one. A shift is this line less the other, so that a positive one is a higher binding energy. Its initial-state part is the change in the depth of the shell's Kohn–Sham level without a hole, and its final-state part is the rest, which is negative where the hole is better screened. Satellites, multiplets and vibrations are left out.", "method": "Plane-wave PAW DFT in VASP 6.6.1, in r²SCAN, HSE06 and PBEsol, all on that one structure, with a cutoff of 450 eV, real-space projectors, Gaussian smearing of 0.05 eV, the Γ point, and the Coulomb kernel cut off across the vacuum. The PAW files are O, Si_GW, H, Hf_sv_GW, C and N_GW. Each energy is the difference of two self-consistent total energies, with and without the hole (ΔSCF). The hole is spherical and has no spin, and the rest of the core is frozen. The runs are spin-polarised, with the total moment held at 1 μB. The electron leaves the slab. Our own classical correction turns the thin slab, with a hole in every cell, into a thick solid with one hole. It treats the hole as a charge in a layered dielectric (after Komsa and Pasquarello, Phys. Rev. Lett. 110, 095505, 2013), whose permittivity is the slab's own answer to a field in r²SCAN. With a hole the bands' fillings are held, with few or no empty bands, so VASP's warnings of too few bands and of their order are expected. The energy is minimised until a step gains under 3 meV, or for at most 21 steps (twice, if those still gain over 30), in PBEsol from the ground state's orbitals, and then in each other functional from the last one's. That aims at the state which grows out of the ground state, though where the hole pulls an empty level down, electrons can drift into it. Charges are Bader's, from critic2, and count the hole's own. They're only a rough guide to a shift, since a hole makes its atom's basin swell, and the border between two atoms of one element moves easily. So a species' gain of Bader electrons overstates what the hole draws from the slab, most of all where its atom is bonded to the surface. A bond here is a distance within about 0.4 Å of the sum of two covalent radii.", "scale": "The calculation gives only differences, so each functional is made to match one measured line of each element, which no shift depends on: Hf 4f7/2 at 14.2 eV from the Fermi level in hafnium (as given by the X-Ray Data Booklet), with HSE06 made to match r²SCAN on HfCl4 gas instead; N 1s at 405.52 eV in NH3 gas (as given by Jana and Herbert, 2023); C 1s at 290.84 eV in CH4 gas (as given by Wang and Chong, 2025); O 1s at 539.9 eV in H2O gas (as given by Ozaki et al., 2016); Si 2p3/2 at 107.1 eV in SiH4 gas (our estimate from the 107.3 eV that Ozaki et al., 2016 give for Si 2p, which we take for the doublet's centre). ", "known_errors": "Our lab check was on OH, water and small molecules on oxides, half of them on TiO₂. r²SCAN missed 14 measured shifts between two lines of one element in one sample by 0.30 eV on average, or 11% of their mean size (HSE06 by 0.31 eV and PBEsol by 0.29 eV), and by 1.1 at most, and had the right sign in 14 of the 14 of 0.2 eV or more. It missed 4 distances between lines of unlike elements by 0.34 eV on average, or 0.16% (HSE06 by 0.26 eV and PBEsol by 0.53 eV), and by 0.5 at most. That met our own marks. It had no case like this one, with such a species on this sort of substrate, so these values' errors may be larger. A transition metal's own line in a compound is less sure: r²SCAN missed 6 measured shifts of Ti, Cr, Fe and Co between gases by 0.45 eV on average, or 18% (HSE06 by 0.30 eV). The scale of Hf is set in a metallic crystal, and carries over to other materials less well. On such scales r²SCAN's binding energies of gases were off from measurements by -0.1 to +0.1 eV for Sn, -1.2 to -0.3 eV for Ti, -1.1 to -0.3 eV for Cr, +0.3 to +0.4 eV for Fe and +0.2 to +0.9 eV for Co (at most 0.3%), and no other element was tested. A distance between such a line and another element's has that error too, and shifts between like compounds should be surer. On the molecules by which we chose the PAW files, r²SCAN's shifts differed on average from those of all-electron PySCF, whose whole core relaxes, by 0.04 eV for Hf (2%; 3 molecules; 0.25 eV in the final-state part alone), 0.04 eV for N (1%; 8 molecules; 0.02 eV in the final-state part alone), 0.05 eV for C (1%; 10 molecules; 0.03 eV in the final-state part alone), 0.03 eV for O (2%; 8 molecules; 0.05 eV in the final-state part alone) and 0.18 eV for Si (7%; 6 molecules; 0.11 eV in the final-state part alone). In tests on a few insulators and semiconductors, a line moved by 0.03 eV on average and 0.16 at most with the holes twice as far apart, at the same coverage (21 holes, in PBEsol); by 0.03 eV on average and 0.10 at most with a thicker slab (9 holes, in PBEsol); by 0.01 eV on average and 0.08 at most with a finer k-mesh (15 holes, in PBEsol); by 0.03 eV on average and 0.13 at most with a cutoff of 600 eV and exact projectors (9 holes, in r²SCAN). Between our thin slabs of one compound, the distance of the substrate's own lines from each other varies by up to about 0.4 eV (0.7 in SrTiO₃). No shift of a surface species from a free molecule was checked against measurements, and such a one also has the error of the face's vacuum level. The lines are for this coverage, and include the field of the species in the other cells. In three PBEsol tests outside metals, a quarter of the coverage moved a line by 0.14 to 0.37 eV, or 14 to 27% of the species' change to the vacuum level. A line also depends on its structure: bonds 0.02 Å shorter moved one molecule's Hf 4f by 0.22 eV.", "substrate": {"about": "Its own lines are of a hole on one atom near the clean slab's middle, which is only 4 Å under its outermost atoms, moved by their initial-state shifts to the mean of that element's atoms there.", "binding_energy_eV": {"Si 2p3/2": {"r²SCAN": 108.64, "HSE06": 108.69, "PBEsol": 108.4}, "O 1s": {"r²SCAN": 537.97, "HSE06": 537.95, "PBEsol": 537.94}}, "electronic_permittivity_in_the_slab's_middle_in_r²SCAN": 2.2, "change_of_the_vacuum_level_from_the_clean_face's_in_r²SCAN_eV": -0.34}, "lines": [{"line": "Hf 4f7/2", "atom": "Hf1", "which_is": "Hf in C8H20HfN2, bonded to 2 N, and to 2 O of the surface", "atoms_like_it_with_itself": 1, "bond_lengths_ang": {"N": [2.01, 2.02], "surface O": [1.97, 2.48]}, "height_over_the_clean_face's_outermost_heavy_atom_ang": 1.3, "doubt": "The atom has a moment, so its measured line is split by the hole's spin, and this is only about the mean of those parts.", "binding_energy_eV": {"r²SCAN": 20.46, "HSE06": 20.39, "PBEsol": 20.33}, "shifts": [{"from": "free Hf(NEt2)4's Hf bonded to 4 N", "eV": {"r²SCAN": 0.41, "HSE06": 0.35, "PBEsol": 0.55}, "initial-state_part_in_r²SCAN_eV": 1.02, "final-state_part_in_r²SCAN_eV": -0.61}], "in_r²SCAN": {"bader_charge_without_and_with_the_hole_e": [1.91, 2.02], "species'_gain_of_bader_electrons_with_the_hole": 0.28, "moment_without_and_with_the_hole_muB": [0.76, 1.18], "correction_for_the_hole's_images_already_included_eV": 2.25}}, {"line": "N 1s", "atom": "N2", "which_is": "N in C8H20HfN2, bonded to 2 C and Hf", "atoms_like_it_with_itself": 2, "bond_lengths_ang": {"C": [1.46, 1.47], "Hf": [2.01]}, "height_over_the_clean_face's_outermost_heavy_atom_ang": 2.5, "binding_energy_eV": {"r²SCAN": 402.55, "HSE06": 402.59, "PBEsol": 402.79}, "shifts": [{"from": "free Hf(NEt2)4's N bonded to 2 C and Hf", "eV": {"r²SCAN": 0.01, "HSE06": -0.02, "PBEsol": 0.06}, "initial-state_part_in_r²SCAN_eV": 0.51, "final-state_part_in_r²SCAN_eV": -0.5}], "in_r²SCAN": {"bader_charge_without_and_with_the_hole_e": [-1.29, -1.2], "species'_gain_of_bader_electrons_with_the_hole": 0.14, "range_of_the_like_atoms'_initial-state_shifts_from_this_one_eV": [0.0, 0.09], "correction_for_the_hole's_images_already_included_eV": 2.3}}, {"line": "C 1s", "atom": "C3", "which_is": "C in C8H20HfN2, bonded to 2 H, N and C", "atoms_like_it_with_itself": 3, "bond_lengths_ang": {"H": [1.09, 1.1], "N": [1.47], "C": [1.53]}, "height_over_the_clean_face's_outermost_heavy_atom_ang": 2.0, "binding_energy_eV": {"r²SCAN": 290.49, "HSE06": 290.51, "PBEsol": 290.52}, "shifts": [{"from": "free Hf(NEt2)4's C bonded to 2 H, N and C (the mean of 8 such atoms, at 290.67 eV in r²SCAN, which lie from 290.57 to 290.90)", "eV": {"r²SCAN": -0.18, "HSE06": -0.2, "PBEsol": -0.17}, "initial-state_part_in_r²SCAN_eV": 0.31, "final-state_part_in_r²SCAN_eV": -0.49}], "in_r²SCAN": {"bader_charge_without_and_with_the_hole_e": [0.37, -0.72], "species'_gain_of_bader_electrons_with_the_hole": 0.08, "range_of_the_like_atoms'_initial-state_shifts_from_this_one_eV": [-0.01, 0.11], "correction_for_the_hole's_images_already_included_eV": 2.27}}, {"line": "C 1s", "atom": "C4", "which_is": "C in C8H20HfN2, bonded to 2 H, N and C", "atoms_like_it_with_itself": 1, "bond_lengths_ang": {"H": [1.1, 1.12], "N": [1.45], "C": [1.53]}, "height_over_the_clean_face's_outermost_heavy_atom_ang": 3.3, "binding_energy_eV": {"r²SCAN": 291.01, "HSE06": 291.05, "PBEsol": 291.03}, "shifts": [{"from": "free Hf(NEt2)4's C bonded to 2 H, N and C (the mean of 8 such atoms, at 290.67 eV in r²SCAN, which lie from 290.57 to 290.90)", "eV": {"r²SCAN": 0.35, "HSE06": 0.33, "PBEsol": 0.35}, "initial-state_part_in_r²SCAN_eV": 0.92, "final-state_part_in_r²SCAN_eV": -0.57}], "in_r²SCAN": {"bader_charge_without_and_with_the_hole_e": [0.4, -0.73], "species'_gain_of_bader_electrons_with_the_hole": 0.15, "correction_for_the_hole's_images_already_included_eV": 2.32}}, {"line": "C 1s", "atom": "C5", "which_is": "C in C8H20HfN2, bonded to 3 H and C", "atoms_like_it_with_itself": 4, "bond_lengths_ang": {"H": [1.09, 1.09, 1.09], "C": [1.53]}, "height_over_the_clean_face's_outermost_heavy_atom_ang": 4.9, "binding_energy_eV": {"r²SCAN": 289.93, "HSE06": 289.93, "PBEsol": 289.96}, "shifts": [{"from": "free Hf(NEt2)4's C bonded to 3 H and C", "eV": {"r²SCAN": -0.06, "HSE06": -0.07, "PBEsol": -0.02}, "initial-state_part_in_r²SCAN_eV": 0.3, "final-state_part_in_r²SCAN_eV": -0.36}], "in_r²SCAN": {"bader_charge_without_and_with_the_hole_e": [0.0, -1.1], "species'_gain_of_bader_electrons_with_the_hole": 0.11, "range_of_the_like_atoms'_initial-state_shifts_from_this_one_eV": [-0.12, 0.34], "correction_for_the_hole's_images_already_included_eV": 2.47}}, {"line": "O 1s", "atom": "O6", "which_is": "surface O bonded to H and Si, and to Hf of the species", "atoms_like_it_with_itself": 1, "bond_lengths_ang": {"H": [0.97], "Si": [1.65], "species Hf": [2.48]}, "height_over_the_clean_face's_outermost_heavy_atom_ang": 0.0, "binding_energy_eV": {"r²SCAN": 538.83, "HSE06": 538.84, "PBEsol": 538.73}, "shifts": [{"from": "the substrate's own line", "eV": {"r²SCAN": 0.86, "HSE06": 0.89, "PBEsol": 0.79}, "initial-state_part_in_r²SCAN_eV": 0.87, "final-state_part_in_r²SCAN_eV": -0.01}], "in_r²SCAN": {"bader_charge_without_and_with_the_hole_e": [-1.5, null], "correction_for_the_hole's_images_already_included_eV": 2.15}}, {"line": "O 1s", "atom": "O7", "which_is": "surface O bonded to Si, and to Hf of the species", "atoms_like_it_with_itself": 1, "bond_lengths_ang": {"Si": [1.59], "species Hf": [1.97]}, "height_over_the_clean_face's_outermost_heavy_atom_ang": -0.3, "binding_energy_eV": {"r²SCAN": 536.34, "HSE06": 536.31, "PBEsol": 536.41}, "shifts": [{"from": "the substrate's own line", "eV": {"r²SCAN": -1.63, "HSE06": -1.64, "PBEsol": -1.53}, "initial-state_part_in_r²SCAN_eV": -0.9, "final-state_part_in_r²SCAN_eV": -0.73}], "in_r²SCAN": {"bader_charge_without_and_with_the_hole_e": [-1.49, -0.85], "correction_for_the_hole's_images_already_included_eV": 2.13}}], "agreement_of_the_functionals": {"shifts_whose_sign_they_agree_on": 5, "shifts_whose_sign_they_disagree_on": 0, "other_shifts_within_0.1_eV_of_zero_in_one_or_more": 2, "their_mean_span": "0.08 eV, or 17% of the shifts' mean size"}, "clean_face's_top_atoms'_binding_energies_in_r²SCAN_eV": ["O bonded to H and Si, 0.3 Å deep: 538.52", "O bonded to 2 Si, 1.3 Å deep: 538.13", "O bonded to 2 Si, 1.9 Å deep: 538.04", "O bonded to 2 Si, 2.9 Å deep: 537.98"], "structure": {"about": "In Å, with z along the outward normal. The atoms with lines are numbered, and the rest of the species and the slab's nearest atoms follow.", "cell_ang": [[12.857, 0.0, 0.0], [-2.052, 12.692, 0.0], [0.0, 0.0, 25.0]], "atoms": ["Hf1 0.00 0.00 0.00", "N2 -1.58 0.22 1.23", "C3 -2.84 0.72 0.69", "C4 1.95 -0.45 1.94", "C5 -1.48 1.14 3.55", "O6 2.11 0.06 -1.29", "O7 -1.00 -0.36 -1.66", "C -3.86 -0.39 0.43", "C -1.64 -0.09 2.66", "H -3.46 -1.11 -0.28", "H -4.13 -0.92 1.34", "H -4.78 0.03 0.00", "H -3.27 1.48 1.35", "H -2.63 1.22 -0.26", "H -0.84 -0.80 2.89", "H -2.58 -0.60 2.89", "H -2.26 1.88 3.35", "H -1.55 0.86 4.61", "H -0.52 1.61 3.38", "C 0.03 -3.39 0.53", "C 1.10 -2.70 1.37", "N 1.14 -1.28 1.07", "C 3.45 -0.64 1.81", "H -0.96 -2.98 0.75", "H 0.01 -4.46 0.72", "H 0.24 -3.25 -0.53", "H 0.90 -2.85 2.44", "H 2.07 -3.17 1.17", "H 1.65 -0.58 2.99", "H 1.72 0.62 1.71", "H 3.99 0.01 2.50", "H 3.80 -0.41 0.80", "H 3.73 -1.67 2.04", "H 2.51 -0.79 -1.03", "Si -1.27 -0.96 -3.11", "Si 2.51 0.73 -2.74", "H -3.88 2.81 -1.23", "H -0.79 2.81 -0.73", "O -1.50 3.28 -1.22", "O 1.21 1.59 -3.11", "O -0.77 0.14 -4.22", "O -0.42 -2.33 -3.29", "O 2.75 -0.44 -3.83", "O -2.81 -1.37 -3.39", "O 3.81 1.68 -2.62", "O 2.70 -3.44 -1.63", "H 3.61 -3.45 -1.31", "O -4.77 2.87 -1.60", "O -5.33 -1.52 -2.64", "O 0.92 -4.51 -3.33", "O -1.60 -4.67 -2.64", "Si -0.55 -3.90 -3.60", "O -4.15 0.82 -3.19", "Si 0.01 1.55 -4.20", "Si -4.28 -0.74 -3.59", "Si 2.47 -4.11 -3.10"]}, "run_times": ["the ground state of a slab in VASP, in PBEsol and then r²SCAN and then HSE06, with its answer to a field (142 atoms): 4,648 s on 16 vCPUs (AMD EPYC).", "a core hole of a slab in VASP, in PBEsol and then r²SCAN and then HSE06, 7 runs (142 atoms): 2,293 to 6,386 s each on 16 vCPUs (AMD EPYC, Intel Xeon)."]}